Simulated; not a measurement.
{"material": "perovskite BaTiO₃, stress-free", "wanted": "its permittivity, soft modes and gap, as a capacitor's dielectric", "series": ["perovskite ATiO₃, stress-free: A changes", "perovskite BaMO₃, stress-free: M changes"], "method": "Plane-wave PAW DFT in VASP 6.6.1 (a patched build, r10), at 0 K and without spin, in a neutral periodic cell, Ba₄Ti₄O₁₂. It has a cutoff of 600 eV, mostly the GW potentials, a correction for Pulay stress, and 16 k-points, moved a quarter of a step off Γ. The learned potential PET-MAD searched for distortions from 34 shaken starts, and PBEsol relaxed its lowest 3 minima and went on from the lowest. Each functional relaxed the atoms and the lattice itself, and went on downhill wherever a vibration at Γ was unstable, alone or with a strain, whose stiffness was taken from the learned potential. So only distortions with this cell's period were tried. Force constants are by central differences: along all 57 directions in PBEsol, and along the soft and polar ones (8 in r²SCAN+rVV10 and 8 in the LDA) in the others, with PBEsol's between the rest. Optical permittivities and Born charges are by perturbation theory, which VASP doesn't have for meta-GGAs. So each permittivity that is labelled r²SCAN+rVV10 has that functional's structure and forces, but PBEsol's optical part and Born charges on that structure. For fields of 1 MV/cm, the atoms are relaxed at fixed strain under the field's forces on their zero-field Born charges, with the symmetry that the field leaves. Gaps are on a finer mesh through Γ. A hybrid's is for the r²SCAN+rVV10 structure, as PBEsol's gap there plus the hybrid's change from it on a coarse mesh. The dielectric-dependent hybrid is PBE0 with its share of exact exchange set to 1 over PBEsol's mean optical permittivity there. G₀W₀'s gap is likewise PBEsol's plus its change, from PBEsol's orbitals in the primitive cell, with full-frequency screening and the basis extrapolated from cutoffs of 250 and 400 eV.", "definitions": "Permittivities are relative and at fixed strain, for one domain with classical ions at 0 K, and have no part from moving walls, hopping defects or carriers. a, b and c are the conventional axes of the ideal perovskite structure, as this cell deforms them. Where it shears them, values along a, b and c are along the three perpendicular directions that lie nearest to them. A mean is a third of the trace. A numerical range is for every force constant being 0.1 eV/Å² stiffer or softer, and a permittivity is given as over a value where a direction that carries a dipole is too flat to resolve. The permittivity between two fields is the change in electric displacement over the change in field, each applied to the relaxed cell. An axis's soft mode is the lowest transverse vibration that gives at least a tenth of the ions' permittivity along it, or else the one that gives most. Where several give about a tenth, a slight change in the forces can change which that is. A negative frequency is an imaginary one. A polar distortion is one that allows a polarisation which the ions on their ideal sites wouldn't, and may be only a dopant's off-centring. Shifts are from the nearest ideal sites, less the anions' mean shift. Their polarisation has no part from the electrons, and includes that of the atoms that move around a dopant or vacancy, which isn't ferroelectricity. Space groups hold within 0.012 Å, and coordinations are Hoppe's effective ones. A cell's framework is the bonds of the cations on Ti's sites, up to 1.3 times each one's mean length. The cell counts as its phase while it keeps most of the ideal framework's bonds, gains few others, and keeps roughly its shape, so it may be tilted, distorted, or rebuilt around a dopant.", "known_errors": ["Against measurements, where the first method is judged by marks that were set beforehand. In these checks alone, a cell with any polar distortion counts as having a 1/ε of 0, since none of the measured crystals is ferroelectric.", "1/ε of titanates and KTaO₃ at room temperature, in r²SCAN+rVV10, PBEsol and the LDA: 5 values are off by a mean 46%, 61% and 32%, or with signs −43%, −61% and −12% (mark 20%). That misses. Scored again afterwards, with each polar cell's own permittivity: 5 values are off by a mean 36%, 42% and 32%, or with signs −33%, −41% and −12%.", "1/ε of rutile, titanates and BaZrO₃ under 50 K, in r²SCAN+rVV10, PBEsol and the LDA: 6 values are off by a mean 32%, 49% and 31%, or with signs −27%, −49% and −2.7% (mark 20%). That misses.", "1/ε between undoped oxides or their axes, in r²SCAN+rVV10, PBEsol and the LDA: 20 changes are off by 23%, 24% and 26% of their mean size (mark 50%); the sign is right in 20, 20 and 20 of 20 (mark 80%). That passes. Scored again afterwards, with each polar cell's own permittivity: 20 changes are off by 24%, 26% and 26% of their mean size; the sign is right in 20, 19 and 20 of 20.", "Whether a crystal, alloy or strained film is ferroelectric when cold, in r²SCAN+rVV10, PBEsol and the LDA: it's right in 17, 15 and 17 of 19 (mark 80%). That passes.", "SrTiO₃'s permittivity between ±1 MV/cm at room temperature, from a fit that is probably extrapolated, and which of two directions in rutile a field lowers more, in r²SCAN+rVV10, PBEsol and the LDA: 1 value is off by 39%, 54% and 17%, or with signs 39%, 54% and 17% (mark 30%); the sign is right in 1, 1 and 1 of 1 (mark 100%). That misses.", "Undoped oxides' soft modes at room temperature, in r²SCAN+rVV10, PBEsol and the LDA: 11 values are off by a mean 17%, 27% and 15%, or with signs −14%, −27% and −9% (mark 15%). That misses.", "Undoped oxides' lattice constants at room temperature, in r²SCAN+rVV10, PBEsol and the LDA: 12 values are off by a mean 0.2%, 0.3% and 1.2%, or with signs −0.2%, −0.3% and −1.2% (mark 0.5%). That passes.", "Undoped oxides' optical permittivity, which for the first method is PBEsol's on its structure, in r²SCAN+rVV10, PBEsol and the LDA: 7 values are off by a mean 15%, 16% and 15%, or with signs 15%, 16% and 15% (mark 10%). That misses.", "Undoped oxides' gaps, mostly optical ones, in HSE06, the dielectric-dependent hybrid, r²SCAN+rVV10, PBEsol and the LDA: 18 values are off by a mean 8%, 6%, 29%, 42% and 40%, or with signs −2.6%, 3.0%, −29%, −42% and −40% (mark 10%); 11 changes are off by 38%, 20%, 38%, 48% and 43% of their mean size (mark 50%); the sign is right in 10, 11, 10, 9 and 10 of 11 (mark 80%). That passes.", "A ferroelectric cell's permittivity is that of one frozen domain. So a dopant or strain that makes it more polar can lower it here, and yet raise it at room temperature, by bringing the Curie point nearer. No such permittivity has a check against measurements.", "A finer k-mesh moved a soft mode's force constant by up to 0.1 eV/Å² in rutile, anatase and SrTiO₃, which is about 3% of a permittivity of 100, and 30% of one of 1,000. Equivalent axes can differ by as much. Four cases were repeated whole on finer meshes, which moved their gaps by under 1%.", "In the first 63 repeats in Quantum ESPRESSO, with other potentials, PBEsol's 1/ε differed by a median 3%. Soft crystals differed more: KTaO₃'s permittivity was about 330 here and 2,500 there, and BaO's 109 and 75.", "The learned potential slightly favours polar forms. Of the first 135 cells that were searched again from another seed, two ended lower, by 1 and 4 meV per formula unit. "], "doubts": ["Some of these results are doubtful; see the notes after them."], "static_permittivity_along_a_b_c": {"r²SCAN+rVV10": [48.9, 48.9, 48.9], "PBEsol": [55.9, 55.9, 55.9], "LDA": [89.5, 89.5, 89.5]}, "mean_static_permittivity": {"r²SCAN+rVV10": 48.9, "PBEsol": 55.9, "LDA": 89.5}, "principal_static_permittivities": {"r²SCAN+rVV10": [29.2, 58.7, 58.7], "PBEsol": [34.4, 66.7, 66.7], "LDA": [53.9, 107, 107]}, "optical_permittivity_along_a_b_c": {"PBEsol on the r²SCAN+rVV10 structure": [5.93, 5.93, 5.93], "PBEsol": [6.0, 6.0, 6.0], "LDA": [6.28, 6.28, 6.28]}, "along b (the most polarisable axis in PBEsol)": {"static_permittivity's_numerical_range": {"r²SCAN+rVV10": [48.0, 49.8], "PBEsol": [54.8, 57.1], "LDA": [86.8, 92.5]}, "permittivity_between_fields_of_±1_MV_per_cm": {"r²SCAN+rVV10": 53.4, "PBEsol": 66.4, "LDA": 259}, "polarisation_gained_in_each_field_uC_per_cm2": {"r²SCAN+rVV10": [5.56, 3.73], "PBEsol": [7.39, 4.2], "LDA": [40.07, 5.69]}, "energy_stored_in_each_field_J_per_cm3": {"r²SCAN+rVV10": [3.06, 1.78], "PBEsol": [4.32, 2.0], "LDA": [3.24, 2.58]}}, "soft_mode_along_a_b_c_per_cm": {"r²SCAN+rVV10": [176, 176, 176], "PBEsol": [164, 164, 164], "LDA": [158, 158, 158]}, "its_share_of_the_ions'_permittivity": {"r²SCAN+rVV10": [0.19, 0.19, 0.19], "PBEsol": [0.25, 0.25, 0.25], "LDA": [0.76, 0.76, 0.76]}, "the_cell's_lowest_and_highest_optical_vibration_per_cm": {"PBEsol": [100, 768]}, "gap_eV": {"r²SCAN+rVV10": 2.75, "PBEsol": 2.32, "LDA": 2.13, "HSE06": 3.87, "dielectric-dependent hybrid": 3.88, "G₀W₀": 4.3}, "dielectric-dependent_hybrid's_share_of_exact_exchange": 0.169, "space_group": {"r²SCAN+rVV10": "R3m, with a polar distortion", "PBEsol": "R3m, with a polar distortion", "LDA": "R3m, with a polar distortion"}, "a_b_c_A": {"r²SCAN+rVV10": [4.005, 4.005, 4.007], "PBEsol": [3.99, 3.99, 3.991], "LDA": [3.948, 3.948, 3.948]}, "angles_deg": {"r²SCAN+rVV10": [89.8, 89.8, 89.8], "PBEsol": [89.9, 89.9, 89.9], "LDA": [89.9, 89.9, 89.9]}, "volume_per_formula_unit_A3": {"r²SCAN+rVV10": 64.27, "PBEsol": 63.53, "LDA": 61.54}, "mean_polar_shift_of_Ti_along_a_b_c_A": {"r²SCAN+rVV10": [-0.106, -0.106, -0.108], "PBEsol": [-0.101, -0.101, -0.103], "LDA": [-0.077, -0.077, -0.077]}, "polarisation_of_the_ions'_shifts_by_formal_charges_uC_per_cm2": {"r²SCAN+rVV10": 23.4, "PBEsol": 22.7, "LDA": 17.7}, "mean_angle_at_the_anions_that_join_octahedra_deg": {"r²SCAN+rVV10": 172.2, "PBEsol": 172.4, "LDA": 174.1}, "what_explains_them_in_r²SCAN+rVV10": {"by_element": {"Ba": {"mean_bond_A": 2.829, "shortest_bond_A": 2.772, "coordination": 11.9, "largest_shift_A": 0.1, "mean_PBEsol_born_charge_along_a_b_c_e": [2.8, 2.8, 2.8]}, "Ti": {"mean_bond_A": 1.952, "shortest_bond_A": 1.878, "coordination": 5.1, "largest_shift_A": 0.19, "mean_PBEsol_born_charge_along_a_b_c_e": [6.19, 6.19, 6.19]}, "O": {"largest_shift_A": 0.03, "mean_PBEsol_born_charge_along_a_b_c_e": [-3.0, -3.0, -3.0]}}, "framework's_bonds": {"ideal": 24, "lost": 0, "new": 0}, "valence_edge": {"over_the_mean_potential_at_the_oxygen_cores_eV": 122.04, "elements'_shares": {"O": 0.99}}, "conduction_edge": {"over_the_mean_potential_at_the_oxygen_cores_eV": 124.79, "elements'_shares": {"Ti": 0.89, "O": 0.09}}}, "second_code": {"method": "PBEsol in Quantum ESPRESSO 7.5, with PseudoDojo's norm-conserving potentials at 100 Ry, on VASP's PBEsol structure and k-points. It has its own optical permittivity, Born charges and forces, with the ions free only along VASP's responses to fields. A negative inverse means that this structure is unstable there.", "1000_over_each_principal_static_permittivity": {"VASP": [15.0, 15.0, 29.1], "Quantum ESPRESSO": [15.6, 15.6, 29.8]}, "mean_optical_permittivity": {"VASP": 6.0, "Quantum ESPRESSO": 5.94}, "its_pressure_less_VASP's_GPa": 0.3}, "wholly_in_r²SCAN+rVV10": {"method": "The same structure and force constants, with r²SCAN+rVV10's own optical permittivity and Born charges, from finite fields on a k-mesh of their own. In tests in PBEsol, such meshes made the optical permittivity 2 to 3% too low.", "static_permittivity_along_a_b_c": [47.3, 47.3, 47.3], "optical_permittivity_along_a_b_c": [5.36, 5.36, 5.36]}, "r²SCAN+rVV10_structure": {"cell_A": [[4.011, 4.011, 0.011], [4.0, -4.0, 0.0], [-0.011, -0.011, -8.013]], "fractional_positions": {"Ba": "0.9940 0.0000 0.5030; 0.9940 0.0000 0.0030; 0.4940 0.5000 0.5030; 0.4940 0.5000 0.0030", "Ti": "0.9816 0.5000 0.7593; 0.9816 0.5000 0.2593; 0.4816 0.0000 0.7593; 0.4816 0.0000 0.2593", "O": "0.0054 0.5000 0.4932; 0.0054 0.5000 0.9932; 0.2595 0.2460 0.7472; 0.5054 0.0000 0.4932; 0.2595 0.2460 0.2472; 0.5054 0.0000 0.9932; 0.2595 0.7540 0.7472; 0.2595 0.7540 0.2472; 0.7595 0.2540 0.7472; 0.7595 0.7460 0.7472; 0.7595 0.2540 0.2472; 0.7595 0.7460 0.2472"}}, "notes_on_the_results": {"doubts": ["In the LDA a field of 1 MV/cm seems to switch the cell to another polarisation or form, which may even lie slightly lower, so the permittivity between the fields includes that jump, and may not be reversible.", "In r²SCAN+rVV10, PBEsol and the LDA the cell is polar, so its permittivity may be a frozen ferroelectric's, and far from that at room temperature."]}, "run_times": ["a search with the learned potential PET-MAD, 4 runs (10 to 20 atoms): 35 to 110 s each on 16 vCPUs (AMD EPYC).", "PBEsol permittivity and Born charges by perturbation theory in Quantum ESPRESSO (20 atoms): 1,729 s on 16 vCPUs (AMD EPYC).", "PBEsol forces on displaced atoms in Quantum ESPRESSO, 3 runs (20 atoms): 697 to 760 s each on 16 vCPUs (AMD EPYC).", "a relaxation with the learned potential PET-MAD (20 atoms): 66 s on 8 vCPUs (Intel Xeon)."]}